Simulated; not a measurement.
{"formula": "C8H22Al2F2N2O8P2", "space_group": "P-1", "property": "large polarons", "method": {"name": "r²SCAN+rVV10, by Fröhlich's model and Feynman's solution of it, from the band masses, the Born charges and the vibrations at Γ, with the response to a field in r²SCAN", "program": "dft", "known_error": "In our tests on six simple semiconductors and halides, the electrons' coupling lay within 20% of the value that follows from measurements in five (listed by Devreese, arXiv:cond-mat/0004497) and was half of it in CuCl (whose measured phonon we took from memory), and holes, edges of d or f bands and compounds of Pb, Bi or Po weren't tested."}, "notes": ["Masses are in electron masses, at the polar phonons' energy from each band edge, and α is the Fröhlich coupling. The model leaves out short-range forces, which can trap a carrier whatever its α.", "Here k is in the reciprocal vectors of the cell that is given.", "The remaining notes are on the crystal's structure and ground state.", "The gap in r²SCAN+rVV10 is typically 20 to 30% too narrow, by our tests."], "caution": "Some of these results are doubtful; see the notes after them.", "values": {"electron_frohlich_coupling": 3.58, "electron_polaron_binding_meV": 173, "electron_polaron_mass_m_e": 2.5, "hole_frohlich_coupling": 11.3, "hole_polaron_binding_meV": null, "hole_polaron_mass_m_e": null, "mean_longitudinal_polar_phonon_meV": 46}, "structure": {"cell": {"a": 4.975, "b": 9.104, "c": 10.513, "alpha": 64.81, "beta": 85.12, "gamma": 77.54}, "sites": [["N", "2i", 0.0476, 0.3635, 0.1926], ["H", "2i", 0.1058, 0.7023, 0.7986], ["H", "2i", -0.0358, 0.1468, 0.4624], ["H", "2i", 0.138, 0.5941, 0.0589], ["H", "2i", 0.1743, 0.2183, 0.5413], ["H", "2i", 0.1958, 0.5169, 0.5449], ["H", "2i", 0.2181, 0.413, 0.929], ["H", "2i", 0.2311, 0.4499, 0.3107], ["H", "2i", 0.2403, 0.2967, 0.1816], ["H", "2i", 0.2342, 0.3872, 0.7258], ["H", "2i", 0.3195, 0.1374, 0.4186], ["H", "2i", 0.3756, 0.5698, 0.6505], ["Al", "2i", 0.2938, 0.8835, 0.1769], ["C", "2i", 0.0114, 0.48, 0.9363], ["C", "2i", 0.0644, 0.3831, 0.3269], ["C", "2i", 0.1362, 0.2105, 0.4441], ["C", "2i", 0.2013, 0.5156, 0.6486], ["P", "2i", 0.2981, 0.8983, 0.8746], ["O", "2i", 0.0186, 0.0513, 0.1413], ["O", "2i", 0.3701, 0.8353, 0.032], ["O", "2i", 0.4031, 0.7628, 0.8262], ["O", "2i", 0.4202, 0.0545, 0.7903], ["F", "2i", 0.23, 0.715, 0.3131]], "relaxed_in": "r²SCAN+rVV10", "starting_structure": "a measured one from the Crystallography Open Database"}, "ground_state": {"method": "r²SCAN+rVV10", "program": "dft", "energy_above_hull_meV_per_atom": 66, "magnetic_order": "none"}, "notes_on_the_results": {"notes": ["ε∞ is 2.27 and ε₀ is 3.87, and 1/ε∞ − 1/ε₀, as a mean over directions, is 0.180. The longitudinal polar modes that screen most lie between 12 and 146 meV. One mean stands for them only roughly.", "Electrons, at Γ: the conductivity mass is 1.0, and α uses ⟨√m⟩² = 1.1. Summed over the polar modes, α is 3.58, and with a mean phonon of 46 meV the length √(ħ/2mω) is 8.8 Å. The polaron is bound by 173 meV, and its mass is 2.5.", "Holes, at the zone-boundary point k = (0, 0, 0.5): the conductivity mass is 12, and α uses ⟨√m⟩² = 11. Summed over the polar modes, α is 11.35, and with a mean phonon of 45 meV the length √(ħ/2mω) is 2.8 Å. The polaron is bound by 744 meV, and its mass is 4300. With the band's anisotropy, the coupling adds to the polaron's mass, to first order, as α = 16.09 would in a round band. By direction and band, the masses run from about 3.0 to 36 or more, so one mass stands for them only roughly. The polaron's binding and mass count as no value, since so strongly coupled a carrier may well trap itself and hop, which a large polaron's model doesn't describe. Many carriers would lie further from the edge than the band was followed, so the conductivity mass and the polaron's mass are rough. At Γ the valence bands are within 0.02 eV of this edge, which a parabola with that conductivity mass wouldn't be, so the holes' values are rough.", "Each band within 0.12 eV of an edge is calculated out to 0.4 Å⁻¹ from it, and interpolated smoothly between the calculated directions. The conductivity mass is from the carriers' mean squared speed in those bands, by Boltzmann's weights. Their kT is set to two fifths of the phonons' energy, so that a parabolic band's current would be carried at that energy.", "For the coupling and the range of masses, a band is taken as a parabola in each direction, which understates α and the polaron's mass where it flattens further out. Where it doesn't reach the phonons' energy, the parabola is fitted where it comes nearest to that, and is rough. In the coupling, a split-off band counts by its Boltzmann factor at 300 K, or is left out if it's over 0.04 eV away and flat in some direction. A polaron's mass is the conductivity mass times the factor that Feynman's whole solution gives for the ellipsoid that best fits its band.", "The lowest vibration at Γ, at 40 cm⁻¹, is too near zero to tell whether the crystal would distort.", "The remaining notes are on the crystal's structure and ground state.", "Its volume ends 5% smaller than in the measured structure from which it began. The calculation leaves out thermal and zero-point expansion."]}, "run_times": {"this_property": ["r²SCAN+rVV10 finite-difference Γ-point phonons with their ground state (46 atoms, 30 k-points): 17 min on 16 vCPUs (Intel Xeon).", "r²SCAN DFPT permittivity and Born charges with their ground state (46 atoms, 30 k-points, further k-points of its own for the field's response): 30 s on 16 vCPUs (Intel Xeon).", "r²SCAN+rVV10 single point with band energies, 2 runs (46 atoms, 30 k-points, bands at 189 k-points): 25 to 29 s each on 16 vCPUs (Intel Xeon).", "Together these used 4.9 vCPU-hours."]}}